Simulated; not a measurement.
{"formula": "SrWO4", "space_group": "I4_1/a", "property": "point defect", "of": {"defect": "O vacancy"}, "method": {"name": "HSE06 supercell at one k-point, with the atoms held where r²SCAN left them after a search in PBEsol, and corrected for its size", "program": "VASP 6.6.1, with our DFT code for the band gap and the permittivities, and pydefect 0.10.1 for the correction", "known_error": "Seven anion vacancies' levels were 0.5 eV from measured ones on average."}, "notes": ["Charges from +2 to 0 were calculated, in a supercell of 60 atoms whose images lie 10.5 Å apart. There, at one k-point, VASP relaxed six defect structures with PBEsol, and then, with r²SCAN, the best at each charge that the defect held. A relaxation stops, often at its first step in the second functional, once it is predicted to gain under 4 meV more in the first or 8 meV in the second, and that gain is counted. One that runs out of steps may have up to 50 meV left. The size correction (after Kumagai and Oba) uses a static permittivity of 7.6 to 9.2 by axis.", "Only the nearest neighbours are listed, so longer bonds may be left out.", "In such a compound of W, HSE06's gap may be too wide as well as too narrow, and the levels' depths err with it.", "The remaining notes are on the crystal's structure and ground state.", "In a wide-gap oxide of Ti, V, Nb, Ta, Mo or W, the gap in r²SCAN is typically 0 to 15% below the measured edge of absorption, by our tests."], "caution": "Some of these results are doubtful; see the notes after them.", "values": {"host_band_gap_eV": 6.05, "stable_charges": [2, 1, 0], "further_charges_may_be_stable": true, "transition_levels": [{"charges": "+2/+1", "above_valence_band_eV": 2.48, "below_conduction_band_eV": 3.57}, {"charges": "+1/0", "above_valence_band_eV": 3.41, "below_conduction_band_eV": 2.64}]}, "structure": {"origin_choice": 2, "cell": {"a": 5.431, "c": 11.936}, "sites": [["Sr", "4a", 0, 0.25, 0.125], ["W", "4b", 0, 0.25, 0.625], ["O", "16f", 0.1411, 0.015, 0.7076]], "relaxed_in": "r²SCAN", "starting_structure": "a calculated one from the Materials Project"}, "ground_state": {"method": "r²SCAN", "program": "our DFT code", "energy_above_hull_meV_per_atom": 0, "magnetic_order": "none"}, "notes_on_the_results": {"notes": ["VASP then ran HSE06 on three of the defect's structures and on the perfect cell, with the atoms held. Those are the states that were stable in r²SCAN or might become so, and the hybrid hasn't tested any other charge. The valence-band top is the perfect cell's highest level, moved by r²SCAN's step from its k-point to the true top, and the gap of 6.0 eV is HSE06's by our DFT code. These values leave out spin–orbit coupling, which narrows the ground state's gap by 0.05 eV.", "As the Fermi level rises through the gap, the defect's charge goes from +2 to +1, then 0. (+2/+1) lies 2.48 eV above the valence-band top and 3.57 eV below the conduction-band bottom. (+1/0) lies 3.41 eV above the valence-band top and 2.64 eV below the conduction-band bottom. No negative state was found to be stable in the gap.", "Counting from the valence-band top, the study from r²SCAN's energies, in the same gap, has (+2/+1) at 2.42 eV; (+1/0) at 3.45 eV.", "At a charge of +2, one O atom nearby moves 1.0 Å, to lie between two empty sites, and then has 2 W at 1.85 to 2.11 Å, while 2 other O atoms move 0.6 to 0.8 Å. At a charge of +1, with one unpaired electron and 81% of the atoms' spin on one W, its nearest W (at first 1.79 Å away) moves by under 0.05 Å on average. At a charge of 0, its nearest W (at first 1.79 Å away) moves about 0.05 Å outwards.", "No run was made at a negative charge, since the search stops where PBEsol shows no level of the defect's own for more electrons, so such a state isn't ruled out."]}, "run_times": {"this_property": ["Our DFT code, r²SCAN single point (12 atoms, 75 k-points): 4 s on 4 vCPUs (AMD EPYC).", "Our DFT code, HSE06 single point with band energies (12 atoms, 32 k-points, bands at 1 k-point): 25 s on 16 vCPUs (AMD EPYC).", "Our DFT code, r²SCAN single point with band energies (12 atoms, 128 k-points, bands at 4 k-points): 10 s on 4 vCPUs (Intel Xeon).", "Our DFT code, r²SCAN DFPT Γ-point phonons, permittivity and Born charges with their ground state (12 atoms, 75 k-points): 3.2 min on 16 vCPUs (AMD EPYC).", "pydefect, finite-size charge corrections, 8 runs: 2 to 3 s each on 4 vCPUs, summing to 17 s.", "Its runs, timed or not, include those on the perfect crystal, and the semilocal search for the defect's structures."]}}